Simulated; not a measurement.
{"step": "cyclo[C(CF3)CHC(CF3)OSiO]* → SiOC(CF3)(CHC(CF3)(O))*", "face": "Ir(211)", "about": "Part of a network of reactions for the thermal atomic layer deposition of Ir on itself. The slab was cut from the crystal at rev-vdW-DF2's lattice (a = 3.859 Å), and is 8.5 Å thick, with its lowest 50% of atoms held. It has (111) terraces three atoms wide, between (100) steps. In rev-vdW-DF2's tests of this slab with Cl, CO and an adatom, a finer k-mesh than the energies' moved an energy of adsorption by up to 0.008 eV (0.4%), a wider cell (where the site was the same) by 0.009 eV (0.5%), and more held layers by 0.02 eV (1.2%), where the percentages are of those energies' mean size.", "method": "Plane-wave PAW DFT in our DFT code. rev-vdW-DF2 made the structures and vibrations, from starts that learned potentials proposed, and r²SCAN+rVV10, optB88-vdW and RPBE are single points on those structures. optB88-vdW is close kin to rev-vdW-DF2, so their agreement shows little, and RPBE has no dispersion, so it binds large fragments too weakly. A star marks what is adsorbed. Each fragment is alone in its cell on a clean face, where a film that grows is crowded and rough. Energies are electronic, with no zero-point energy unless they say so. The slab is Ir120, with its lowest 60 atoms held, in a cell of 1.82 nm² by 25 Å, with a dipole correction. Its k-mesh is 2×2 shifted for structures and 2×2 shifted for energies, which are extrapolated from a Gaussian smearing of 0.2 eV. Each energy had a search for lower electronic states. rev-vdW-DF2's also tested for a magnet, and the other methods have spin only where it found one. Wavenumbers are with the slab held still, so by the reduced mass the stretch of a bond to one of its atoms is too low, by up to about half where that atom is much the lighter. Reactants and products are each at their lowest found, and apart, from runs that aren't among those timed here. Atoms count as bonded within 1.22 times the sum of their covalent radii plus 0.1 Å, and hollows of different stacking aren't told apart.", "search": "The learned potential PET-MAD began 18 scans and 40 guesses with the bonds half made, and refined the lowest, which it also tried at 24 other places. Another learned potential climbed from 32 copies of the lowest tops. DFT tried 2 of the lowest paths, and a lower one may exist. Moves between sites and conformers are taken to be faster than the step. One calculator jumped between all these structures, which is the likely cause of any warning on its trajectory's energy.", "known_errors": ["Against 15 barriers of small molecules on Ru, Rh, Ir and NiAl, derived from measurements (three are those of functionals that match molecular beams, one of them RPBE), the mean absolute error was 0.41 eV (46% of the mean size) in rev-vdW-DF2, 0.50 (55%) in r²SCAN+rVV10, 0.35 (39%) in optB88-vdW and 0.16 (18%) in RPBE. On average rev-vdW-DF2 put the 7 from the gas 0.56 eV (77%) too low, the 5 splittings on the surface 0.29 eV (31%) too low and the 3 recombinations 0.28 eV (22%) too high. In rev-vdW-DF2, 29 differences between them of over 0.2 eV (0.87 on average) were 58% off, and 86% had the right sign. So rev-vdW-DF2 missed our pass mark (0.2 eV and 25%, with differences under 50% off and 85% right in sign). RPBE met it. Trends between faces are barely tested. No measured case had a halogen, a precursor or a large ligand, or was on Mo or a silicide.", "A random 162 steps were searched again on PET-MAD alone, about three times as hard and from another seed. In rev-vdW-DF2 its top was over 0.1 eV lower (about 14% of a typical barrier) in 24, and that much higher in 11. Only 10 of the lower ones were converged saddles that lead to the products, and those were at most 0.5 eV lower.", "As a test of the program alone, VASP made r²SCAN+rVV10 single points on the same structures for 1099 steps of smaller fragments without spin. Its barriers differed from our DFT code's by a mean 0.004 eV (0.6% of their mean size), and by at most 0.03."], "outcome": "The top is a saddle that was converged on DFT's forces, with a negative curvature along its mode. DFT relaxations from its two sides gave the structures before and after it. Those could stop at 0.05 eV/Å, so either may be a shelf and no true minimum.", "top_above_the_reactants_eV": {"rev-vdW-DF2": 0.52, "r²SCAN+rVV10": 0.59, "optB88-vdW": 0.59, "RPBE": 0.39, "range": "0.20 eV, 38% of their mean size (0.07 eV without RPBE)"}, "reaction_energy_eV": {"rev-vdW-DF2": 0.0, "r²SCAN+rVV10": -0.06, "optB88-vdW": 0.05, "RPBE": 0.08, "range": "0.14 eV, of values near zero (0.11 eV without RPBE)", "signs": "differ"}, "rates": {"about": "By transition-state theory, at kT/h over the highest in free energy of the top and the two sides, with no tunnelling, diffusion or count of equivalent paths. Where two fragments meet, a constant is per site, and is to be multiplied by both coverages. The adsorbate's atoms vibrate harmonically on a rigid slab, with imaginary modes and those under 50 cm⁻¹ raised to that, which understates the entropy of what is loosely bound.", "°C": [200, 300, 400], "forward": {"rev-vdW-DF2_zero_point_change_to_the_top_eV": -0.02, "rev-vdW-DF2_prefactor_over_the_top_at_300_°C_per_s": "3.0e+12", "log10_rate_constant_per_s": {"rev-vdW-DF2": [7.0, 8.0, 8.7], "r²SCAN+rVV10": [6.4, 7.5, 8.2], "optB88-vdW": [6.3, 7.4, 8.2], "RPBE": [8.5, 9.2, 9.7], "range": [2.2, 1.8, 1.5], "range_without_RPBE": [0.7, 0.6, 0.5]}}, "backward": {"rev-vdW-DF2_zero_point_change_to_the_top_eV": 0.0, "rev-vdW-DF2_prefactor_over_the_top_at_300_°C_per_s": "4.9e+12", "log10_rate_constant_per_s": {"rev-vdW-DF2": [7.1, 8.1, 8.8], "r²SCAN+rVV10": [5.7, 7.0, 7.8], "optB88-vdW": [6.9, 7.9, 8.7], "RPBE": [9.3, 9.9, 10.4], "range": [3.6, 2.9, 2.6], "range_without_RPBE": [1.4, 1.1, 1.0]}}}, "in_rev-vdW-DF2": {"apart": {"cyclo[C(CF3)CHC(CF3)OSiO]*": "C to 1 Ir (×3); Si to 3 Ir", "SiOC(CF3)(CHC(CF3)(O))*": "O to 1 Ir; C to 1 Ir (×3); Si to 5 Ir"}, "along_the_path": {"before": {"eV_against_the_top_on_the_structures_mesh": -0.53, "parting_Si14–O15_Å": 1.7, "bonded": "C to 1 Ir (×3); Si to 3 Ir"}, "top": {"eV_against_the_top_on_the_structures_mesh": 0.0, "parting_Si14–O15_Å": 2.3, "bonded": "C to 1 Ir (×3); Si to 5 Ir; O to 1 Ir"}, "after": {"eV_against_the_top_on_the_structures_mesh": -0.19, "parting_Si14–O15_Å": 3.07, "bonded": "C to 1 Ir (×3); Si to 5 Ir; O to 1 Ir"}}, "at_the_top": {"bonds_to_the_slab_Å": {"C5–Ir(s)": [2.12], "C6–Ir(s)": [2.18], "C8–Ir(s)": [2.14], "Si14–Ir(s)": [2.39, 2.41, 2.47, 2.74, 2.89], "O15–Ir(s)": [2.09]}, "own_bonds_Å": {"F1–C2": 1.35, "C2–F3": 1.35, "C2–F4": 1.36, "C2–C5": 1.53, "C5–C6": 1.48, "C6–C8": 1.45, "C8–C9": 1.52, "C9–F10": 1.36, "C9–F11": 1.35, "C9–F12": 1.35, "C8–O13": 1.4, "O13–Si14": 1.69, "C5–O15": 1.36}, "bader_charge_e": 0.29, "bader_charges_e": {"F1": -0.63, "C2": 1.77, "F3": -0.63, "F4": -0.61, "C5": 0.51, "C6": -0.08, "C8": 0.45, "C9": 1.76, "F10": -0.63, "F11": -0.61, "F12": -0.63, "O13": -1.27, "Si14": 1.77, "O15": -0.98}, "work_function_eV": {"clean": 5.53, "with_it": 5.7}, "d_band_centre_of_the_bonded_atoms_when_clean_eV": -2.11, "largest_move_of_a_slab_atom_Å": 0.18, "wavenumbers_cm-1": "61i 48 51 54 69 74 92 149 168 201 209 225 236 261 297 307 356 392 414 436 459 478 513 546 553 603 639 675 721 771 779 801 870 984 1002 1065 1082 1097 1111 1189 1191 1224 1257 1385 3082", "structure_Å": "F1 0.00 0.00 2.96; C2 1.35 -0.07 3.10; F3 1.73 -1.35 2.94; F4 1.64 0.29 4.37; C5 2.03 0.88 2.12; C6 1.60 2.30 2.17; H7 0.64 2.50 2.65; C8 2.57 3.37 2.08; C9 2.35 4.62 2.91; F10 1.04 4.99 2.93; F11 2.72 4.40 4.19; F12 3.07 5.67 2.46; O13 3.95 3.09 2.04; Si14 4.26 2.28 0.59; O15 3.33 0.58 1.84; Ir(s) 2.22 0.31 0.09; Ir(s) 1.69 3.11 0.15; Ir(s) 3.89 3.54 -1.41; Ir(s) 4.45 0.78 -1.36; Ir(s) 6.34 2.58 -0.58"}}, "run_times": ["a search for a fragment's poses with the learned potential PET-MAD (135 atoms): 1,500 s on 16 vCPUs (AMD EPYC).", "a search for a step's saddles with the learned potential PET-MAD (135 atoms): 1,364 s on 16 vCPUs (Intel Xeon).", "rev-vdW-DF2 search for a saddle and its ends in our DFT code, with the learned potential PET-MAD choosing the steps, 2 runs (135 atoms): 573 to 2,626 s each on 16 vCPUs (AMD EPYC, Intel Xeon).", "rev-vdW-DF2 relaxation of a slab in our DFT code (120 atoms): 117 s on 16 vCPUs (AMD EPYC).", "rev-vdW-DF2 single point on a slab in our DFT code, with a search for lower electronic states, 3 runs (120 to 135 atoms): 74 to 692 s each on 16 vCPUs (AMD EPYC).", "r²SCAN+rVV10 single point on a slab in our DFT code, with a search for lower electronic states, 2 runs (120 to 135 atoms): 294 to 726 s each on 16 vCPUs (AMD EPYC).", "optB88-vdW single point on a slab in our DFT code, with a search for lower electronic states, 2 runs (120 to 135 atoms): 106 to 113 s each on 16 vCPUs (AMD EPYC).", "RPBE single point on a slab in our DFT code, with a search for lower electronic states, 2 runs (120 to 135 atoms): 81 to 90 s each on 16 vCPUs (AMD EPYC).", "searches for saddles and their ends with a learned potential, and not DFT (135 atoms): 41 s on one shared H100.", "rev-vdW-DF2 force constants of an adsorbate by finite differences in our DFT code, 3 runs (135 atoms): 1,127 to 3,066 s each on 16 vCPUs (AMD EPYC, Intel Xeon)."]}